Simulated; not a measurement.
{"title": "On bare monoclinic HfO₂(-111), one Hf atom takes 4 OCH₃", "sort": "removal by an acid", "process": "A model of a step in thermal atomic layer etching. Materials and reagents are varied systematically, so this pair needn't be a known or workable etch.", "surface": "bare monoclinic HfO₂(-111). The reacting atom is one of the top Hf atoms, chosen for its low coordination. It starts with 6 O as neighbours.", "notation": "Each energy is that of its equation's right side less the left, so it's negative where energy is released. What isn't in square brackets is a gas.", "series": [{"series": "On oxides, a metal atom takes 4 OCH₃", "what_changes": "the surface", "here": "bare monoclinic HfO₂(-111)"}, {"series": "On bare monoclinic HfO₂(-111), one Hf atom takes 4 of an anionic ligand", "what_changes": "the ligand", "here": "OCH₃"}, {"series": "On bare monoclinic HfO₂(-111), one Hf atom takes one OCH₃ after another", "what_changes": "their number", "here": 4}, {"series": "On oxides, a metal atom takes as many OCH₃ as its valence", "what_changes": "the surface", "here": "bare monoclinic HfO₂(-111)"}], "method": {"slab": "The slab was cut from the bulk crystal, with 3 trilayers, of which the lowest is held. Its back is bare and relaxed. For this record DFT relaxed all but the 36 held atoms of the slab's 108 (Hf₃₆O₇₂), in a periodic cell of 11.87 by 12.09 Å at 114° (1.31 nm²) that is 27.5 Å high.", "dft": "Plane-wave PAW DFT in our DFT code, with a cutoff of 570 eV (around which the plane waves fade out), the Γ point alone, Gaussian smearing of 0.02 eV and a dipole correction. Each gas is one molecule in a box, at the same cutoff. Structures were converged on r²SCAN+rVV10's own forces, to 0.03 eV/Å unless a doubt says otherwise, by our optimiser, in which a learned potential only chooses the next point. Each energy is then a single point with a search for lower electronic states, magnetic ones included. The values in HSE06-D3(BJ), rev-vdW-DF2, RPBE and ωB97M-V are such single points on r²SCAN+rVV10's structures, and not those methods' own minima or saddles. RPBE has no dispersion term, so can put a state that dispersion binds, as it does a large adsorbed molecule, far too high.", "search": "Each changed surface was searched with the potential PET-MAD-S 1.6, learned from r²SCAN without spin, with D3(BJ) added, in 528 to 768 relaxations from random starts, short hot dynamics, ligands placed anew, hops of anions and hops of protons. Only forms in which every ligand is whole and bonded to the reacting atom, and no other metal atom has moved by over 1.6 Å, were counted. Those counts include a deeper search, from new starts and with more moves of anions, for the surface with 3 OCH₃ on its Hf atom and 3 H on its O atoms, the surface with 4 OCH₃ on its Hf atom and 4 H on its O atoms and the surface without its Hf atom and with 4 H in its place. The vacancy was also searched without the limit on moves, which gained 0.1 eV at most. Molecules' shapes and spins were searched with the learned potential OrbMol-v2. DFT relaxed the lowest one or few of each, and its own lowest is given. A lower form may exist.", "crystal": "The bulk crystal is HfO₂ in the space group P2_1/c, relaxed in r²SCAN+rVV10, with a 4×4×4 mesh of k-points."}, "known_errors": ["This sort missed our check against whether acetylacetone etches oxide powders continuously, a little or not at all, which tests only an order. Over 9 cases, the energy of an atom's whole removal from one flat face in r²SCAN+rVV10 put 7 of 20 like pairs (35%) in the measured order, where the mark was 75% and chance gives 50%. So these energies alone don't tell which oxides an acid etches. No other acid was tested. Split afterwards, 4 of 6 pairs of one valence were right, but only 3 of the other 14. The likely reason is that these energies lack the entropy of the gas that is used up, and so favour a metal that takes more ligands.", "A search with twice the effort and another seed led DFT to a form of one of the changed surfaces over 0.1 eV lower in 11 of 46 repeated cases (by up to 1.33 eV). Those repeats were made without any deeper search. On halides, slabs with 1.5 to 2.1 times the atoms changed 12 cases' energies by 0.076 eV on average (2.1% of their mean size), and by at most 0.22. VASP, on the same structures and where it found the same total moments, changed 26 cases' energies by 0.035 eV on average (1.3% of their mean size), and by at most 0.18. A finer k-mesh changed 24 cases' energies by 0.007 eV on average (0.2% of their mean size), and by at most 0.08.", "With two or more ligands on the atom, one search alone can miss a far lower form. ", "Molecules and crystals passed our check of the changes between like cases, against measured or tabulated enthalpies, which include the vibrations that these energies lack. r²SCAN+rVV10's mean errors, with their shares of the enthalpies' mean size, were 0.17 eV (5%) for 19 sublimations of halides, 0.10 eV (9%) for 13 gaseous dimers and adducts, 0.31 eV (33%) for 9 gas reactions that each exchange two to four F for Cl (half of it from InF₃ alone) and 0.33 eV (35%) for 4 reactions that form gaseous acetylacetonates. In the first two groups its values mostly lie above the enthalpies. On r²SCAN+rVV10's structures the four shares were 4, 8, 50 and 52% in HSE06-D3(BJ); 11, 10, 39 and 46% in rev-vdW-DF2; 43, 42, 41 and 53% in RPBE; 4, 5, 35 and 24% in ωB97M-V.", "Energies are electronic ones, extrapolated to no smearing, with no zero-point, thermal or entropy terms and no spin–orbit coupling. They hold for this slab and coverage, and the slab's size wasn't varied for this case.", "These are differences between minima. No barrier was calculated, nor any decomposition of the ligands, and each gas is the one written molecule, though some would condense or form larger ones."], "values": [{"quantity": "energy to take up the last ligand from its acid", "definition": "[the surface with 3 OCH₃ on its Hf atom and 3 H on its O atoms] + CH₃OH → [the surface with 4 OCH₃ on its Hf atom and 4 H on its O atoms]", "eV": {"r²SCAN+rVV10": -0.93, "HSE06-D3(BJ)": -0.84, "rev-vdW-DF2": -0.7, "RPBE": 0.33, "ωB97M-V": -0.76}, "agreement": "The 4 methods with dispersion agree on the sign, and span 0.23 eV, or 25% of r²SCAN+rVV10's value. RPBE, without dispersion, has the opposite sign to r²SCAN+rVV10."}, {"quantity": "energy for the atom to leave with its ligands", "definition": "[the surface with 4 OCH₃ on its Hf atom and 4 H on its O atoms] → [the surface without its Hf atom and with 4 H in its place] + Hf(OCH₃)₄", "eV": {"r²SCAN+rVV10": 4.94, "HSE06-D3(BJ)": 4.74, "rev-vdW-DF2": 3.94, "RPBE": 0.33, "ωB97M-V": 5.13}, "agreement": "The 4 methods with dispersion agree on the sign, and span 1.19 eV, or 24% of r²SCAN+rVV10's value. RPBE, without dispersion, has the same sign as r²SCAN+rVV10."}, {"quantity": "energy of the whole removal from this site", "definition": "[the starting surface] + 4 CH₃OH → [the surface without its Hf atom and with 4 H in its place] + Hf(OCH₃)₄", "eV": {"r²SCAN+rVV10": -0.6, "HSE06-D3(BJ)": -0.4, "rev-vdW-DF2": -0.66, "RPBE": -0.64, "ωB97M-V": -0.44}, "agreement": "The 4 methods with dispersion agree on the sign, and span 0.26 eV, or 43% of r²SCAN+rVV10's value. RPBE, without dispersion, has the same sign as r²SCAN+rVV10."}, {"quantity": "energy of the whole removal from the bulk crystal", "definition": "[one Hf atom's share of the bulk crystal] + 4 CH₃OH → Hf(OCH₃)₄ + 2 H₂O", "eV": {"r²SCAN+rVV10": 1.9, "HSE06-D3(BJ)": 1.96, "rev-vdW-DF2": 1.51, "RPBE": 0.69, "ωB97M-V": 2.01}, "agreement": "The 4 methods with dispersion agree on the sign, and span 0.50 eV, or 26% of r²SCAN+rVV10's value. RPBE, without dispersion, has the same sign as r²SCAN+rVV10."}], "notes": ["In the search for the surface with 3 OCH₃ on its Hf atom and 3 H on its O atoms, the learned potential met a form 0.62 eV below its own lowest, in which a ligand was no longer bonded to the reacting atom, and which DFT didn't calculate. That form was passed over, so the state may be metastable.", "With 3 OCH₃, 1 of the surface's own O has changed site. That state's energy includes this, on which the methods can differ much.", "With 3 OCH₃, a ligand is mainly bonded to a neighbouring Hf atom.", "In the search for the surface with 4 OCH₃ on its Hf atom and 4 H on its O atoms, the learned potential met a form 0.82 eV below its own lowest, in which a ligand was no longer bonded to the reacting atom, and which DFT didn't calculate. That form was passed over, so the state may be metastable.", "With 4 OCH₃, 2 of the surface's own O have changed site. That state's energy includes this, on which the methods can differ much."], "states": {"about": "All of these are r²SCAN+rVV10's, unless a key names another method. An atom's number is its place in the cell, and a bonded neighbour is any atom within about 1.3 times the sum of the covalent radii. A slab's gap and edges are those of the whole thin slab at its k-points, surface states and underside included, so they aren't the material's own. Where a molecule has no bound empty level, its LUMO is a state of its box. The dipole is the whole cell's, and is positive where its positive end is on top. Numbers differ from state to state. Positions are those of the reacting atom, its ligands and their bonded neighbours, or of the atoms around a vacancy, with the vacuum along +z.", "each": [{"state": "the starting surface", "formula": "Hf₃₆O₇₂", "bonded_neighbours_Å": {"Hf99": "O106 1.97, O75 1.99, O96 2.11, O78 2.24, O102 2.26, O105 2.26"}, "bonds_that_tie_it_to_the_surface_Å": {"Hf99": [1.97, 1.99, 2.11, 2.24, 2.26, 2.26]}, "bader_charges_e": {"Hf99": 2.69}, "gap_eV": {"r²SCAN+rVV10": 4.56, "HSE06-D3(BJ)": 5.67}, "band_edges_from_the_vacuum_eV": {"r²SCAN+rVV10": {"highest_filled": -6.86, "lowest_empty": -2.3}, "HSE06-D3(BJ)": {"highest_filled": -7.54, "lowest_empty": -1.87}}, "dipole_e_Å": 0.0, "positions_Å": "O75 -0.26 2.71 12.28; O78 -3.05 3.57 12.62; O96 0.09 5.15 13.83; Hf99 -1.19 3.47 13.87; O102 -2.40 1.60 14.22; O105 -2.34 5.36 14.33; O106 0.33 2.60 14.77"}, {"state": "the surface with 3 OCH₃ on its Hf atom and 3 H on its O atoms", "formula": "Hf₃₆C₃H₁₂O₇₅", "other_starts_relaxed_by_dft_lie_higher_by_eV": [0.17, 0.2, 1.09, 1.16, 1.2, 1.27], "bonded_neighbours_Å": {"Hf99": "8 O at 1.97 to 2.58", "H114": "O79 0.96", "H115": "O107 0.96", "H121": "O108 0.96"}, "bonds_that_tie_it_to_the_surface_Å": {"Hf99": [2.18, 2.21, 2.22, 2.28, 2.28]}, "ligands'_bonds_to_metal_atoms_Å": ["OCH₃: O109–Hf84 2.49, O109–Hf89 2.10, O109–Hf99 2.58", "OCH₃: O116–Hf99 1.97", "OCH₃: O122–Hf82 2.07, O122–Hf99 2.26"], "rise_from_its_starting_place_Å": 0.33, "bader_charges_e": {"Hf99": 2.76, "O109": -1.26, "O116": -1.23, "O122": -1.25, "sum over the ligands": -2.06}, "gap_eV": {"r²SCAN+rVV10": 4.01, "HSE06-D3(BJ)": 5.07}, "dipole_e_Å": 0.58}, {"state": "the surface with 4 OCH₃ on its Hf atom and 4 H on its O atoms", "formula": "Hf₃₆C₄H₁₆O₇₆", "other_starts_relaxed_by_dft_lie_higher_by_eV": [0.12, 0.4, 0.4, 0.58, 0.65], "bonded_neighbours_Å": {"Hf99": "8 O at 1.99 to 2.40", "H114": "O107 1.01", "H125": "O108 0.99", "H131": "O102 0.96", "H132": "O79 0.96"}, "bonds_that_tie_it_to_the_surface_Å": {"Hf99": [2.11, 2.14, 2.3, 2.3]}, "ligands'_bonds_to_metal_atoms_Å": ["OCH₃: O109–Hf82 2.07, O109–Hf99 2.26", "OCH₃: O115–Hf89 2.52, O115–Hf92 2.22, O115–Hf99 2.36", "OCH₃: O120–Hf99 1.99", "OCH₃: O126–Hf84 2.46, O126–Hf89 2.16, O126–Hf99 2.40"], "rise_from_its_starting_place_Å": 0.34, "bader_charges_e": {"Hf99": 2.75, "O109": -1.25, "O115": -1.25, "O120": -1.22, "O126": -1.25, "sum over the ligands": -2.77}, "gap_eV": {"r²SCAN+rVV10": 4.02, "HSE06-D3(BJ)": 5.16}, "band_edges_from_the_vacuum_eV": {"r²SCAN+rVV10": {"highest_filled": -5.69, "lowest_empty": -1.66}, "HSE06-D3(BJ)": {"highest_filled": -6.45, "lowest_empty": -1.29}}, "dipole_e_Å": 0.54, "positions_Å": "O75 -0.28 2.60 12.43; O78 -2.26 5.56 14.21; O79 -3.89 8.69 15.47; Hf82 1.41 1.68 13.20; Hf84 -4.09 5.30 13.30; Hf89 -4.34 2.06 13.69; Hf92 -1.74 -0.56 13.54; O96 0.14 5.17 13.87; Hf99 -1.29 3.65 14.21; O102 -4.69 1.18 15.51; O105 -3.00 3.48 12.68; O107 -5.87 -0.97 14.81; O108 -5.20 6.34 14.86; O109 0.61 2.61 14.86; C110 1.27 2.84 16.09; H111 0.55 2.82 16.91; H112 1.75 3.83 16.09; H113 2.04 2.09 16.25; H114 -5.36 -0.21 15.25; O115 -2.03 1.43 14.48; C116 -1.77 0.98 15.83; H117 -2.33 0.06 16.05; H118 -0.70 0.80 15.95; H119 -2.06 1.75 16.55; O120 -1.18 3.99 16.16; C121 -0.96 5.12 16.93; H122 0.11 5.41 16.94; H123 -1.53 5.99 16.57; H124 -1.25 4.95 17.98; H125 -4.69 7.10 15.26; O126 -3.56 3.60 15.00; C127 -3.99 3.91 16.30; H128 -5.08 3.89 16.35; H129 -3.65 4.92 16.57; H130 -3.58 3.22 17.04; H131 -4.16 1.34 16.29; H132 -3.09 8.64 16.00"}, {"state": "CH₃OH", "formula": "CH₄O", "bonded_neighbours_Å": {"H1": "O2 0.96"}, "bader_charges_e": {"H1": 0.56, "O2": -1.11}}, {"state": "the surface without its Hf atom and with 4 H in its place", "formula": "Hf₃₅H₄O₇₂", "other_starts_relaxed_by_dft_lie_higher_by_eV": [0.09, 0.2], "bonded_neighbours_Å": {"H108": "O96 0.98", "H109": "O75 0.97", "H110": "O105 0.96", "H111": "O107 0.96", "O75": "H109 0.97, Hf54 2.10, Hf82 2.17", "O105": "H110 0.96, Hf82 2.00", "O78": "Hf89 2.06, Hf57 2.10, Hf84 2.11", "O96": "H108 0.98, Hf88 2.06, Hf93 2.27", "O104": "Hf93 1.97, Hf84 1.97", "O101": "Hf89 2.02, Hf92 2.03"}, "gap_eV": {"r²SCAN+rVV10": 4.55, "HSE06-D3(BJ)": 5.66}, "dipole_e_Å": 0.05, "positions_Å": "O75 -0.25 2.63 12.32; O78 -3.16 3.58 12.61; O96 0.25 5.31 14.26; O101 -2.56 1.29 14.37; O104 -2.44 5.64 14.39; O105 0.59 2.65 14.92; O107 -5.31 6.28 14.92; H108 0.07 4.40 14.58; H109 -1.04 2.93 12.79; H110 -0.25 2.29 15.24; H111 -5.53 5.53 15.48"}, {"state": "Hf(OCH₃)₄", "formula": "HfC₄H₁₂O₄", "bonded_neighbours_Å": {"Hf1": "O17 1.92, O12 1.92, O7 1.92, O2 1.92"}, "bader_charges_e": {"Hf1": 2.65, "O2": -1.27, "O7": -1.27, "O12": -1.27, "O17": -1.27}, "homo_lumo_gap_eV": {"r²SCAN+rVV10": 6.07, "HSE06-D3(BJ)": 6.58}, "positions_Å": "Hf1 8.80 9.54 8.82; O2 7.81 7.98 8.30; C3 7.09 6.85 7.92; H4 6.53 6.44 8.77; H5 6.38 7.09 7.12; H6 7.77 6.07 7.55; O7 10.66 9.26 8.47; C8 12.02 9.06 8.22; H9 12.61 9.24 9.12; H10 12.20 8.03 7.89; H11 12.37 9.74 7.44; O12 8.18 11.05 7.82; C13 7.74 12.15 7.10; H14 8.55 12.58 6.51; H15 6.93 11.87 6.42; H16 7.36 12.93 7.78; O17 8.54 9.86 10.69; C18 8.35 10.10 12.05; H19 9.30 10.14 12.58; H20 7.83 11.05 12.20; H21 7.74 9.30 12.50"}, {"state": "H₂O", "formula": "H₂O", "bonded_neighbours_Å": {"H1": "O2 0.96"}, "bader_charges_e": {"H1": 0.57, "O2": -1.14}}]}, "run_times": ["r²SCAN+rVV10 relaxation in our DFT code, with the learned potential PET-MAD choosing the steps, 20 runs (108 to 132 atoms): 40 to 525 s each on 16 vCPUs (AMD EPYC, Intel Xeon).", "r²SCAN+rVV10 single point in our DFT code, with a search for lower electronic states, 20 runs (108 to 132 atoms): 88 to 884 s each on 16 vCPUs (AMD EPYC, Intel Xeon).", "search for low forms with the learned potential PET-MAD and D3(BJ), 10 runs (111 to 132 atoms): 1,086 to 4,266 s each on 16 vCPUs (AMD EPYC, Intel Xeon).", "search for low forms with the learned potential PET-MAD and D3(BJ), 2 runs (108 to 111 atoms): 1,807 to 2,414 s each on 32 vCPUs (AMD EPYC).", "rev-vdW-DF2 single point in our DFT code, with a search for lower electronic states, 5 runs (108 to 132 atoms): 42 to 259 s each on 16 vCPUs (AMD EPYC, Intel Xeon).", "RPBE single point in our DFT code, with a search for lower electronic states, 5 runs (108 to 132 atoms): 43 to 103 s each on 16 vCPUs (AMD EPYC, Intel Xeon).", "HSE06-D3(BJ) single point in our DFT code, with a search for lower electronic states, 3 runs (108 to 111 atoms): 19 to 24 s each on one H200.", "ωB97M-V single point in our DFT code, with a search for lower electronic states, 3 runs (108 to 111 atoms): 45 to 53 s each on one H200.", "HSE06-D3(BJ) single point in our DFT code, with a search for lower electronic states, 2 runs (126 to 132 atoms): 758 to 1,383 s each on 16 vCPUs (AMD EPYC, Intel Xeon).", "ωB97M-V single point in our DFT code, with a search for lower electronic states, 2 runs (126 to 132 atoms): 3,062 to 5,022 s each on 16 vCPUs (Intel Xeon).", "search for a molecule's low forms with the learned potential OrbMol-v2, 3 runs (3 to 21 atoms): 8 to 42 s each on 8 vCPUs (AMD EPYC, Intel Xeon).", "r²SCAN+rVV10 relaxation of a molecule in our DFT code, with the learned potential OrbMol-v2 choosing the steps, 3 runs (3 to 21 atoms): 14 to 70 s each on 16 vCPUs (AMD EPYC).", "r²SCAN+rVV10 single point of a molecule in our DFT code, with a search for lower electronic states, 2 runs (3 to 6 atoms): 32 to 38 s each on 8 vCPUs (AMD EPYC).", "rev-vdW-DF2 single point of a molecule in our DFT code, with a search for lower electronic states, 2 runs (3 to 6 atoms): 18 to 20 s each on 8 vCPUs (AMD EPYC).", "RPBE single point of a molecule in our DFT code, with a search for lower electronic states, 2 runs (3 to 6 atoms): 11 to 15 s each on 8 vCPUs (AMD EPYC).", "HSE06-D3(BJ) single point of a molecule in our DFT code, with a search for lower electronic states, 2 runs (3 to 6 atoms): 20 to 24 s each on 8 vCPUs (AMD EPYC).", "ωB97M-V single point of a molecule in our DFT code, with a search for lower electronic states, 2 runs (3 to 6 atoms): 66 to 80 s each on 8 vCPUs (AMD EPYC).", "r²SCAN+rVV10 single point of a molecule in our DFT code, with a search for lower electronic states (21 atoms): 75 s on 16 vCPUs (AMD EPYC).", "rev-vdW-DF2 single point of a molecule in our DFT code, with a search for lower electronic states (21 atoms): 28 s on 16 vCPUs (AMD EPYC).", "RPBE single point of a molecule in our DFT code, with a search for lower electronic states (21 atoms): 20 s on 16 vCPUs (AMD EPYC).", "HSE06-D3(BJ) single point of a molecule in our DFT code, with a search for lower electronic states (21 atoms): 10 s on one H200.", "ωB97M-V single point of a molecule in our DFT code, with a search for lower electronic states (21 atoms): 30 s on one H200.", "r²SCAN+rVV10 single point of the bulk crystal in our DFT code, with a search for lower electronic states (12 atoms): 11 s on 16 vCPUs (AMD EPYC).", "rev-vdW-DF2 single point of the bulk crystal in our DFT code, with a search for lower electronic states (12 atoms): 7 s on 16 vCPUs (AMD EPYC).", "RPBE single point of the bulk crystal in our DFT code, with a search for lower electronic states (12 atoms): 6 s on 16 vCPUs (AMD EPYC).", "HSE06-D3(BJ) single point of the bulk crystal in our DFT code, with a search for lower electronic states (12 atoms): 18 s on one H100.", "ωB97M-V single point of the bulk crystal in our DFT code, with a search for lower electronic states (12 atoms): 25 s on one H200."]}